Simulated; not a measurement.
{"formula": "LiAg4Cl7", "space_group": "Cm", "property": "orbital make-up of the electronic states", "method": {"name": "r²SCAN, with Löwdin's projections of the states", "program": "our DFT code", "known_error": "In our tests on 61 crystals, our DFT code and VASP agreed within 0.05 eV on a centre and 1 point on a share nine times in ten, but another choice of orbitals often changes a share by 10 to 60% of itself, and typically moves a centre by 0.1 eV, or by 0.3 for an early metal's d and 0.7 for a metal's p."}, "notes": ["Our DFT code projects the states on free atoms' orbitals, made orthogonal by Löwdin's method, and our own script averages over energy, so counts and shares are approximate.", "A shell's centre is the mean energy of the middle 80% of its filled states, over all its element's atoms, and its marks are the means around their 10% and 90% points. Its count includes its share of the bonds, so a formally empty shell has one too.", "Energies are from the Fermi level, and states are counted down to −12 eV, or −17 for Cl 3p. A shell may have gaps between its marks, so its centre is a mean and needn't be a level. Weight in a distant band can pull a mark far out, and the centre too.", "Densities of states are of both spins, and are converged to about 5%, except beside narrow peaks and in dips. Those at the Fermi level are averaged over about 0.1 eV, so beside a steep edge they take in its tail.", "The rest of the states lies in shells that aren't named, such as most elements' outer s, or in no orbital, as between the atoms. Most metals' empty p shells aren't projected on, so their neighbours' counts and shares take in part of that weight.", "The remaining notes are on the crystal's structure and ground state.", "Without a U, r²SCAN can turn an insulating oxide or halide with moments into a metal.", "r²SCAN can give a metal moments that are too large, or that the real one lacks, and can choose the wrong order."], "caution": "The crystal's structure or ground state is in some doubt; see the notes after the results.", "structure": {"cell": {"a": 12.241, "b": 3.658, "c": 12.491, "beta": 104.93}, "sites": [["Li", "2a", 0, 0, 0], ["Ag", "2a", 0.1307, 0, 0.4423], ["Ag", "2a", 0.2306, 0, 0.8701], ["Ag", "2a", 0.4287, 0, 0.5984], ["Ag", "2a", 0.7982, 0, 0.1738], ["Cl", "2a", 0.0707, 0, 0.6666], ["Cl", "2a", 0.1862, 0, 0.2339], ["Cl", "2a", 0.4064, 0, 0.0945], ["Cl", "2a", 0.4866, 0, 0.3887], ["Cl", "2a", 0.6223, 0, 0.9558], ["Cl", "2a", 0.7799, 0, 0.5213], ["Cl", "2a", 0.8558, 0, 0.8246]], "relaxed_in": "r²SCAN", "starting_structure": "a calculated one from the Alexandria database"}, "values": {"filled_shells": {"Ag 4d": {"electrons_per_atom": 9.7, "centre_eV": -2.77, "lower_mark_eV": -4.4, "upper_mark_eV": -1.1}, "Cl 3p": {"electrons_per_atom": 5.5, "centre_eV": -2.78, "lower_mark_eV": -4.6, "upper_mark_eV": -0.8}}, "states_at_the_fermi_level_per_eV_per_atom": 0.57, "mean_states_per_eV_per_atom_in_ranges_from_the_fermi_level": {"−1.5 to 0 eV": 0.83, "−0.3 to 0 eV": 0.61, "0 to 0.3 eV": 0.53, "0 to 1.5 eV": 0.11}, "shares_at_the_fermi_level_percent": {"Cl 3p": 56, "Ag 4d": 42, "the rest": 2}, "states_at_the_fermi_level_per_eV_per_atom_of_its_element": {"Ag 4d": 0.71, "Cl 3p": 0.54}}, "ground_state": {"method": "r²SCAN", "program": "our DFT code", "energy_above_hull_meV_per_atom": 47, "magnetic_order": "ferromagnetic", "kind_of_order_is_decided_in_this_method": false}, "notes_on_the_results": {"notes": ["Within 1.5 eV of the Fermi level the density of states, per eV and atom and averaged over about 0.1 eV, is highest (1.10) at −1.30 eV. Within 1.5 eV of the Fermi level it is lowest (0.000) at the upper end of that range.", "The remaining notes are on the crystal's structure and ground state.", "The crystal's relaxation moved far from the starting structure.", "The magnetic order is undecided, since the lowest states are too close to rank with confidence."]}, "run_times": {"this_property": ["Our DFT code, r²SCAN single point with density of states (12 atoms, 300 k-points, 2,166-point k-mesh for the density of states, spin-polarised): 6.0 min on 16 vCPUs (Intel Xeon)."]}}